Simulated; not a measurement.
{"material": "amorphous Al₈₀Si₂₀ oxide", "nominal_atomic_percent": {"Al": 30.77, "O": 61.54, "Si": 7.69}, "how_its_cells_were_made": "The learned potential PET-MAD-S 1.6 cooled 6 melts of about 98 atoms (starting temperature 3200 to 3900 K) at 70 to 85 K/ps, with its pressure corrected to DFT's, to 45% of their starting temperature, and then to 300 K in a few ps. VASP, in r²SCAN+rVV10 without spin, then relaxed each glass's atoms and volume at 0 K. Springs kept the hot anions from pairing. So fast a quench leaves more disorder than a real glass has, and the composition may really crystallise or unmix.", "cell": "Number 2 of 6. One cell's values scatter about the glass's.", "atoms_in_the_cell": {"Al": 30, "O": 59, "Si": 7}, "structure": {"method": "A learned potential's quench, last relaxed in r²SCAN+rVV10 by our DFT code.", "cubic_cell_side_angstrom": 10.178, "positions_angstrom": {"Al": [[0.04, 1.0, 1.28], [1.46, 4.61, 8.68], [5.01, 7.61, 7.08], [2.69, 0.43, 3.39], [9.56, 8.48, 9.79], [1.25, 3.41, 1.41], [0.91, 6.38, 1.07], [5.18, 5.12, 4.89], [10.09, 5.96, 6.21], [5.64, 9.27, 4.27], [0.76, 5.48, 3.77], [4.14, 3.96, 2.83], [0.62, 9.31, 7.26], [7.82, 9.22, 2.21], [8.16, 3.26, 1.49], [1.59, 1.45, 8.57], [3.37, 0.87, 5.98], [7.45, 7.24, 5.02], [7.07, 3.35, 7.5], [4.88, 1.04, 8.11], [5.83, 2.1, 5.05], [8.19, 4.4, 4.76], [3.28, 7.16, 3.42], [8.69, 0.53, 8.5], [8.33, 1.49, 3.87], [9.79, 2.58, 6.85], [0.93, 2.31, 4.06], [4.54, 9.17, 1.42], [3.37, 1.79, 0.73], [2.74, 6.01, 6.66]], "O": [[0.81, 3.84, 3.17], [6.29, 9.74, 1.31], [8.32, 2.17, 7.81], [4.46, 9.4, 7.9], [6.71, 0.83, 4.2], [1.89, 8.97, 3.57], [3.1, 4.65, 7.89], [6.57, 6.6, 1.19], [0.93, 5.95, 7.69], [3.64, 0.45, 1.9], [4.08, 5.59, 3.53], [8.12, 3.22, 3.3], [9.68, 1.83, 5.03], [8.84, 0.45, 2.52], [0.48, 8.0, 5.91], [2.43, 1.8, 4.75], [9.23, 8.98, 8.09], [9.39, 4.19, 6.14], [3.29, 7.34, 7.82], [5.48, 4.09, 1.76], [3.74, 8.43, 0.09], [4.84, 3.39, 4.36], [6.32, 7.35, 8.19], [9.78, 2.74, 1.1], [9.44, 0.14, 10.12], [5.09, 5.2, 9.6], [2.93, 3.04, 2.03], [7.33, 8.47, 3.7], [3.0, 7.45, 5.19], [9.34, 5.94, 4.42], [4.59, 5.88, 6.31], [6.9, 0.38, 8.9], [1.84, 9.51, 8.62], [7.4, 4.92, 7.99], [8.59, 6.74, 9.37], [1.63, 1.52, 0.21], [7.01, 3.24, 5.72], [2.04, 9.8, 6.1], [5.15, 1.25, 6.38], [4.61, 8.25, 2.91], [1.55, 5.43, 5.35], [1.77, 6.45, 2.64], [6.83, 5.61, 4.6], [7.64, 4.66, 0.53], [8.54, 8.12, 1.1], [0.18, 0.88, 7.5], [7.12, 2.02, 0.87], [8.39, 6.83, 6.58], [0.83, 3.08, 8.13], [4.8, 1.03, 9.97], [9.49, 5.87, 1.66], [5.93, 8.15, 5.63], [5.45, 2.99, 8.19], [0.86, 7.75, 0.1], [1.38, 4.83, 0.28], [1.12, 1.18, 2.71], [4.13, 0.05, 4.5], [3.43, 3.15, 9.8], [3.12, 1.48, 7.68]], "Si": [[3.23, 8.68, 8.77], [6.39, 0.81, 0.2], [7.63, 6.49, 8.02], [8.21, 6.45, 0.83], [6.04, 5.13, 0.72], [1.81, 8.54, 5.12], [4.31, 4.01, 8.81]]}}, "density": {"method": "The volume that VASP's r²SCAN+rVV10 gave after the learned potential's quench.", "known_error": "It was 4% from the measured density (root mean square) in 45 oxide glasses and dense films.", "g_per_cm3": 3.07}, "thermal_conductivity": {"method": "Calculated by the harmonic theory of Allen and Feldman, in r²SCAN+rVV10 without spin, by our plane-wave PAW DFT code. That relaxed the cell's atoms again at its volume, to 0.003 eV/Å, and found its force constants by perturbation theory, at 500 eV and Γ. They were interpolated to 4×4×4 wavevectors, with the long-ranged forces of the Born charges. A mode's diffusivity sums its couplings to the others by the heat flux, and we gave that sum's delta function a Gaussian's standard deviation of 1.6 meV, which is four spacings of the lower half of the modes. The modes have Bose–Einstein statistics, and the structure is frozen at every temperature. Anharmonicity, the long free paths of sound waves, any electrons' heat and a film's interfaces are left out.", "known_error": "It usually reads low, and it failed its check on films. For about 55 bulk oxide glasses at room temperature, it gave a median 0.8 of the measured value, and 0.65 to 1.1 for eight in ten. About a quarter of those were measured as diffusivities, which we multiplied by our own heat capacities. For 19 oxide and nitride films the median was 0.8 too, but that range was 0.5 to 1.6, and it predicted the changes between one laboratory's films no better than assuming none. In–Zn and In–Ga–Zn oxides read 0.45 to 0.75, and no oxide of Hf or Zr could be checked. Other temperatures are nearly unchecked, and the cold values can be much lower still, as Si₃N₄'s was at 100 K.", "at_300_k_w_per_m_k": 1.37, "along_x_y_and_z_at_300_k_w_per_m_k": [1.39, 1.33, 1.4], "by_temperature_w_per_m_k": {"100 K": 0.529, "150 K": 0.835, "200 K": 1.07, "250 K": 1.24, "300 K": 1.37, "400 K": 1.54, "500 K": 1.64, "600 K": 1.7}}, "dielectric_response": {"method": "Perturbation theory in r²SCAN+rVV10 by our DFT code, on a shifted 2×2×2 mesh, with the ions' part from the harmonic modes at Γ. One soft mode can dominate that part in a cell.", "known_error": "These weren't themselves checked against measurements. In 356 oxide cells both constants were a median 2% above those of a method in VASP, whose static constant erred by about 25% against measured oxides. That one was 1.6 to 1.8 times too high for five of nine films with much La or Zr, and only 0.4 to 0.6 of the four highest measured constants, those of Nb₂O₅, SrTa₂O₆, LaLuO₃ and a bismuth borate.", "electronic_dielectric_constant": 2.73, "static_dielectric_constant": 7.88, "mean_born_charges_e": {"Al": 2.79, "O": -1.79, "Si": 3.13}}, "run_times": ["r²SCAN+rVV10 relaxation, perturbation theory with a field and Allen–Feldman sums in our DFT code (96 atoms): 337 s on 16 vCPUs (AMD EPYC)."]}